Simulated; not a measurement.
{"formula": "UOSeBr", "space_group": "R3m", "property": "orbital make-up of the electronic states", "method": {"name": "r²SCAN+rVV10, with Löwdin's projections of the states", "program": "our DFT code", "known_error": "In our tests on 61 crystals, our DFT code and VASP agreed within 0.05 eV on a centre and 1 point on a share nine times in ten, but another choice of orbitals often changes a share by 10 to 60% of itself, and typically moves a centre by 0.1 eV, or by 0.3 for an early metal's d and 0.7 for a metal's p."}, "notes": ["Our DFT code projects the states on free atoms' orbitals, made orthogonal by Löwdin's method, and our own script averages over energy, so counts and shares are approximate.", "A shell's centre is the mean energy of the middle 80% of its filled states, over all its element's atoms, and its marks are the means around their 10% and 90% points. Its count includes its share of the bonds, so a formally empty shell has one too.", "What a shell has below the lowest energy that is counted, as in the 2s bands of N, O and F, is left out, so its count can be short.", "Energies are from the valence-band top, and states are counted down to −12 eV. A shell may have gaps between its marks, so its centre is a mean and needn't be a level. Weight in a distant band can pull a mark far out, and the centre too.", "In reality the 5f states of U are much changed by spin–orbit coupling and by correlation, which are left out, so their figures are only a rough guide.", "The shares of the highest filled and the lowest empty state are means over any states that are degenerate with them. Those within 0.3 eV can differ, since a flatter band nearby can outweigh that state.", "The rest of the states lies in shells that aren't named, such as most elements' outer s, or in no orbital, as between the atoms. Most metals' empty p shells aren't projected on, so their neighbours' counts and shares take in part of that weight.", "The d shell of U is wide enough to take in part of the neighbours' states, so its weight in the filled states can be too high.", "These states are calculated without spin–orbit coupling, which would split Br 4p and Se 4p.", "The remaining notes are on the crystal's structure and ground state.", "A partly filled 5f shell has several states in r²SCAN, and a calculation can end in one that is up to 0.1 eV per atom above the lowest, with another gap and another ranking of the magnetic orders.", "The ground state's moments on uranium are the spins alone, without the orbital moments that spin–orbit coupling brings. The real moments on uranium, and their order, may be quite different, or they may vanish.", "r²SCAN puts the filled 5f levels of uranium too high and the empty ones too low, so the real gap may be much wider than r²SCAN's, as it was by 1.5 to 2 eV in our tests of three dioxides.", "The ground state's two gaps alone don't show whether spin–orbit coupling has inverted the bands.", "With spin–orbit coupling a gap in r²SCAN+rVV10 is usually too narrow, unless the bands are inverted, so it needn't be nearer the real one than the gap without.", "r²SCAN+rVV10 can choose the wrong magnetic order, or give one to a crystal that really has none."], "caution": "The crystal's structure or ground state is in some doubt; see the notes after the results.", "structure": {"cell": {"a": 3.821, "c": 21.134}, "sites": [["U", "3a", 0, 0, 0], ["O", "3a", 0, 0, 0.3243], ["Se", "3a", 0, 0, 0.7529], ["Br", "3a", 0, 0, 0.5633]], "relaxed_in": "r²SCAN+rVV10", "starting_structure": "a calculated one from the Alexandria database"}, "values": {"filled_shells": {"U 6d": {"electrons_per_atom": 1.9, "centre_eV": -3.93, "lower_mark_eV": -8.4, "upper_mark_eV": -1.4}, "U 5f": {"electrons_per_atom": 2.7, "centre_eV": -1.34, "lower_mark_eV": -4.3, "upper_mark_eV": -0.2}, "O 2p": {"electrons_per_atom": 4.5, "centre_eV": -4.52, "lower_mark_eV": -5.7, "upper_mark_eV": -1.9}, "Se 4p": {"electrons_per_atom": 4.1, "centre_eV": -1.66, "lower_mark_eV": -3.4, "upper_mark_eV": -0.7}, "Br 4p": {"electrons_per_atom": 5.2, "centre_eV": -2.25, "lower_mark_eV": -3.8, "upper_mark_eV": -1.0}}, "shares_within_0.3_eV_of_the_valence_band_top_percent": {"U 5f": 84, "O 2p": 5, "Br 4p": 5, "Se 4p": 4, "U 6d": 2, "the rest": 1}, "shares_within_0.3_eV_of_the_conduction_band_bottom_percent": {"U 5f": 90, "U 6d": 3, "Se 4p": 3, "Br 4p": 2, "O 2p": 1, "the rest": 1}, "shares_of_the_highest_filled_state_percent": {"U 5f": 79, "O 2p": 12, "Br 4p": 3, "U 6d": 2, "Se 4p": 1, "the rest": 2}, "shares_of_the_lowest_empty_state_percent": {"U 5f": 93, "U 6d": 3, "Se 4p": 3}, "other_spins_edge_below_the_valence_band_top_eV": 0.16, "other_spins_edge_above_the_conduction_band_bottom_eV": 0.55, "top_and_bottom_have_opposite_spins": false}, "ground_state": {"method": "r²SCAN+rVV10", "program": "our DFT code", "energy_above_hull_meV_per_atom": 100, "magnetic_order": "ferromagnetic", "kind_of_order_is_decided_in_this_method": false}, "notes_on_the_results": {"notes": ["The remaining notes are on the crystal's structure and ground state.", "The gap depends on the magnetic order: on the k-points of the final runs in r²SCAN+rVV10, an order with opposed spins at +1.9 meV per U has a gap about 0.3 eV wider than the given order's."]}, "run_times": {"this_property": ["Our DFT code, r²SCAN+rVV10 single point with density of states (16 atoms, 80 k-points, 576-point k-mesh for the density of states, spin-polarised): 6.6 min on 16 vCPUs (AMD EPYC)."]}}